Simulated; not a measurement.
{"material": "amorphous Ta₅₆Ti₄₄ oxide", "family": "optical oxide films and glasses", "design": {"base": "Ta", "second": "Ti", "second_percent": 44, "third": null, "third_percent": 0, "fourth": null, "fourth_percent": 0}, "nominal_atomic_percent": {"O": 69.51, "Ta": 17.07, "Ti": 13.41}, "method": "One cell of this glass, which learned potentials quenched from the melt and DFT then relaxed. One cell's values scatter about the glass's. Springs kept the hot anions from pairing. So fast a quench leaves more disorder than a real glass has, and the composition may really crystallise or unmix. VASP then calculated the cells in r²SCAN+rVV10 at one k-point, without spin. A learned potential proposes how the ions follow a strain or a field, and directions in which it slides are pinned. That can leave one cell's modulus a fifth too high. The moduli are Voigt's averages, an upper bound. Neighbours are counted within 1.32 times the cation's usual distance to its three nearest anions, and their means are over the cations. The mean bond length averages each kind of bond's median. The formation energy is from the elements' crystals and molecules, with no correction. The electrons' responses are plain r²SCAN's. The spectrum is of independent electrons on a finer mesh, with the empty bands raised by HSE06's shift. Tauc's line is fitted where α is 30,000 to 200,000 per cm, and no gap is given where it ends well below the cells' lowest transitions. The index is at 633 nm, from ε∞ in a finite field, with that spectrum's dispersion.", "check_against_measurements": {"summary": "Against measurements on dense films and bulk glasses of oxides and oxynitrides, this method's mean error, and its root-mean-square error in a change, were: density 1% low and 5% (45 cases); Young's modulus 18% low and 21% (29 cases); index 1% high and 3% (34 cases); dielectric constant κ 3% low and 37% (76 cases); Tauc gap 13% low and 23% (31 cases, and 1 with no value). Over amorphous materials of all sorts, they were 1% high and 2% for 50 bond lengths, and 1% high and 13% for 53 coordination numbers. No formation energy or thermal conductivity was compared.", "properties": {"density": {"bar": "met", "least_change_taken_as_resolved": "12%"}, "Young's modulus": {"bar": "missed, with an error in a change of 21% (23% among films), against a bar of 11% and 64% for predicting no change", "least_change_taken_as_resolved": "26%"}, "refractive index": {"bar": "missed, with an error in a change of 4.1% among films, against a bar of 3.5% and 19% for predicting no change", "least_change_taken_as_resolved": "7%"}, "dielectric constant κ": {"bar": "missed, with an error in a change of 37% (45% among films), against a bar of 15% and 90% for predicting no change", "least_change_taken_as_resolved": "57%"}, "Tauc gap": {"bar": "missed, with an error in a change of 23%, against a bar of 9% and 39% for predicting no change", "least_change_taken_as_resolved": "26%"}, "mean bond length": {"bar": "missed, with an error in a change of 2.7% among films, against a bar of 2% and 22% for predicting no change", "least_change_taken_as_resolved": "4%"}, "mean coordination number": {"bar": "missed, with an error in a change of 13% (15% among films), against a bar of 10% and 69% for predicting no change", "least_change_taken_as_resolved": "17%"}}}, "atoms_in_the_cell": {"O": 68, "Ta": 16, "Ti": 14}, "density_g_per_cm3": 6.147, "youngs_modulus_gpa": 98.479, "mean_coordination": 5.567, "mean_bond_length_angstrom": 1.943, "formation_energy_ev_per_atom": -3.13, "bulk_modulus_gpa": 72.256, "shear_modulus_gpa": 38.684, "failures": [], "structure_from_the_learned_potential": {"cubic_cell_side_angstrom": 10.831, "positions_angstrom": {"O": [[4.807, 3.157, 2.5], [6.624, 2.729, 8.622], [8.996, 9.632, 1.784], [7.175, 5.033, 10.233], [1.566, 7.603, 5.437], [4.597, 9.163, 8.487], [1.924, 9.168, 8.671], [7.144, 2.87, 6.052], [5.118, 0.081, 2.302], [10.802, 2.997, 3.176], [1.56, 1.437, 9.43], [4.774, 10.505, 10.524], [6.666, 7.596, 8.992], [6.13, 4.948, 4.302], [4.135, 1.524, 8.997], [9.06, 1.738, 1.253], [1.851, 3.694, 0.566], [10.745, 5.584, 4.596], [4.448, 5.892, 9.038], [6.161, 8.402, 6.494], [4.546, 5.689, 1.413], [9.775, 3.558, 6.824], [2.659, 0.873, 3.986], [0.483, 0.392, 2.283], [1.539, 2.69, 5.389], [6.43, 8.379, 0.951], [8.718, 8.831, 7.244], [10.34, 8.791, 4.985], [8.94, 1.902, 9.304], [2.0, 6.452, 8.976], [10.103, 10.428, 10.392], [4.357, 3.831, 7.526], [8.816, 6.391, 8.43], [7.145, 6.187, 2.395], [3.18, 1.38, 0.932], [7.193, 10.336, 9.68], [3.92, 8.028, 10.708], [3.459, 7.222, 7.093], [2.235, 6.653, 3.33], [8.084, 10.427, 4.974], [9.242, 7.179, 3.237], [1.396, 5.004, 6.74], [4.715, 2.513, 5.319], [1.685, 9.983, 0.259], [3.868, 5.327, 5.62], [10.584, 5.053, 9.796], [8.019, 6.521, 5.702], [6.629, 1.466, 0.244], [3.925, 8.942, 5.109], [4.662, 3.537, 10.403], [3.306, 0.232, 6.644], [6.029, 0.407, 7.3], [2.336, 4.03, 9.007], [9.461, 4.767, 1.122], [6.476, 5.118, 7.356], [6.845, 8.753, 3.396], [5.509, 10.686, 4.9], [10.608, 0.623, 5.011], [4.599, 7.291, 3.468], [7.068, 1.593, 3.583], [7.134, 3.559, 1.811], [1.878, 6.462, 0.758], [8.921, 7.404, 0.373], [8.549, 0.99, 6.809], [10.768, 10.637, 7.601], [3.523, 9.053, 2.225], [0.587, 8.398, 2.36], [8.635, 4.171, 3.902]], "Ta": [[0.829, 1.427, 3.804], [8.907, 5.869, 10.2], [0.306, 7.376, 3.971], [0.822, 10.602, 9.236], [5.727, 4.51, 9.148], [5.133, 9.332, 3.5], [6.003, 1.84, 2.071], [9.577, 10.076, 6.125], [5.639, 4.09, 5.948], [2.95, 2.598, 10.295], [3.068, 5.3, 7.615], [9.121, 3.396, 2.212], [5.965, 8.903, 10.078], [3.371, 7.104, 1.646], [3.311, 7.084, 4.984], [4.919, 9.781, 6.711]], "Ti": [[3.144, 7.9, 8.918], [0.268, 4.139, 5.703], [7.006, 0.956, 5.375], [3.453, 10.43, 0.883], [10.827, 9.788, 1.364], [5.792, 1.098, 9.182], [8.041, 8.111, 1.973], [8.097, 5.881, 4.058], [1.427, 5.147, 10.322], [7.63, 7.382, 7.299], [5.866, 4.849, 2.415], [8.417, 2.565, 7.554], [8.503, 0.807, 10.591], [3.159, 1.619, 5.571]]}}, "structure_relaxed_by_dft": {"cubic_cell_side_angstrom": 10.792, "positions_angstrom": {"O": [[4.75, 3.209, 2.505], [6.573, 2.743, 8.535], [8.932, 9.686, 1.782], [7.142, 4.942, 10.222], [1.645, 7.714, 5.325], [4.645, 9.135, 8.455], [1.979, 9.113, 8.707], [7.124, 2.848, 6.01], [5.133, 0.113, 2.325], [10.553, 2.903, 3.582], [1.541, 1.44, 9.416], [4.677, 10.503, 10.498], [6.626, 7.535, 9.14], [6.089, 5.016, 4.295], [4.102, 1.536, 8.903], [8.988, 1.796, 1.28], [1.855, 3.755, 0.546], [0.061, 5.522, 4.472], [4.377, 5.906, 8.977], [6.11, 8.214, 6.514], [4.453, 5.656, 1.274], [9.724, 3.55, 6.715], [2.708, 0.828, 3.915], [0.469, 0.617, 2.148], [1.543, 2.52, 5.413], [6.256, 8.619, 1.207], [8.553, 8.839, 7.369], [10.151, 8.458, 5.209], [8.869, 1.897, 9.265], [1.924, 6.438, 8.805], [10.064, 10.416, 10.377], [4.351, 3.85, 7.472], [8.774, 6.327, 8.469], [7.06, 6.201, 2.264], [3.205, 1.471, 0.968], [7.134, 10.311, 9.712], [3.961, 7.979, 10.622], [3.464, 7.189, 6.984], [2.234, 6.629, 3.245], [8.181, 10.39, 4.891], [9.219, 7.144, 3.165], [1.388, 4.857, 6.571], [4.703, 2.482, 5.282], [1.683, 9.974, 0.318], [3.843, 5.276, 5.53], [10.501, 4.974, 9.796], [8.088, 6.539, 5.743], [6.572, 1.524, 0.236], [4.074, 8.856, 4.963], [4.641, 3.527, 10.329], [3.34, 0.101, 6.567], [6.07, 0.366, 7.238], [2.321, 4.025, 8.932], [9.447, 4.749, 1.235], [6.456, 5.152, 7.303], [6.96, 8.485, 3.592], [5.63, 10.559, 4.833], [0.006, 0.199, 4.962], [4.636, 7.165, 3.326], [7.098, 1.641, 3.545], [7.079, 3.608, 1.866], [1.778, 6.559, 0.654], [8.811, 7.417, 0.377], [8.609, 0.997, 6.741], [10.751, 10.532, 7.61], [3.535, 9.004, 2.203], [0.582, 8.548, 2.482], [8.564, 4.365, 3.971]], "Ta": [[0.844, 1.315, 3.852], [8.839, 5.815, 10.237], [0.3, 7.347, 3.975], [0.848, 10.536, 9.243], [5.671, 4.543, 9.088], [5.279, 9.193, 3.357], [5.946, 1.892, 2.058], [9.527, 9.931, 6.19], [5.621, 4.073, 5.904], [2.915, 2.617, 10.235], [2.973, 5.267, 7.484], [8.997, 3.411, 2.338], [5.893, 8.893, 10.133], [3.313, 7.098, 1.574], [3.342, 7.045, 4.879], [4.962, 9.706, 6.634]], "Ti": [[3.198, 7.817, 8.841], [0.2, 4.009, 5.496], [7.066, 0.929, 5.305], [3.439, 10.477, 0.96], [10.787, 9.866, 1.398], [5.764, 1.133, 9.103], [8.035, 8.133, 1.972], [7.929, 6.03, 4.063], [1.398, 5.173, 10.233], [7.557, 7.305, 7.349], [5.759, 4.946, 2.39], [8.396, 2.563, 7.504], [8.446, 0.835, 10.591], [3.184, 1.53, 5.524]]}}, "run_times": ["melt and quench on the learned potential PET-MAD-S 1.6 (with VASP's single points, to correct its pressure), 6 runs (98 to 102 atoms): 7,390 to 12,454 s each on 4 vCPUs (AMD EPYC).", "r²SCAN+rVV10 relaxation in VASP, 6 runs (98 to 102 atoms): 874 to 1,801 s each on 16 vCPUs (AMD EPYC).", "r²SCAN response to a field in VASP, 4 runs (98 to 102 atoms): 1,545 to 3,071 s each on 16 vCPUs (AMD EPYC).", "r²SCAN+rVV10 force constants in VASP, 4 runs (98 to 102 atoms): 515 to 866 s each on 16 vCPUs (AMD EPYC).", "r²SCAN+rVV10 elastic constants in VASP, 6 runs (98 to 102 atoms): 950 to 1,437 s each on 16 vCPUs (AMD EPYC).", "HSE06 levels in VASP, 4 runs (98 to 102 atoms): 228 to 452 s each on 16 vCPUs (AMD EPYC, Intel Xeon).", "r²SCAN optical spectrum in VASP, 4 runs (98 to 102 atoms): 509 to 1,140 s each on 16 vCPUs (AMD EPYC, Intel Xeon).", "r²SCAN response to a field in VASP (again, by damped steps, as the Born charges had missed their sum rule) (98 atoms): 3,509 s on 16 vCPUs (AMD EPYC)."]}